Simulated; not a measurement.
{"what": "The least recoil energy that knocks Zr off a surface, as in sputtering and in the ion step of plasma atomic layer etching", "surface": "hydroxylated monoclinic ZrO₂(001), with 7.5 bridging OH per nm²", "kick": "It's given to the Zr atom, along the outward normal.", "series": "Other records change the material, its ending, the modifier, its coverage, the kicked atoms or the angle.", "method": "Born–Oppenheimer molecular dynamics in plane-wave PAW DFT, with r²SCAN in VASP, a cutoff of 400 eV and no dipole correction. It has Γ alone, Gaussian smearing of 0.08 eV, whose free energy it follows, and the PAW files H, O and Zr_sv.", "search": "The kicked atoms are given one common velocity, and the rest start still, at 0 K. Velocity Verlet moves them on VASP's forces, with no thermostat and a time step that keeps each move under about 0.1 Å. As bonds stretch, the electrons are solved again from spin-polarised starts, and a lower state is taken. A trial near the threshold then goes back to about where that state became the lower. The energy that it still gains is added to the outward motion of the kicked atoms and their ligands. A trial ends once the leading atom has turned back, or has come clear, with whatever it carries, by 2.5 Å more than the covalent radii's sum and at least 4 Å, or by 0.8 Å less once it's over the whole slab and pulled by under 0.2 eV/Å. One that does neither in 1.6 ps or 700 steps, or that nears the slab's next image, counts as not leaving. One that is clear counts as leaving if it has energy to spare. That is its kinetic energy along the normal, less the binding that remains and the numerical drift of the total energy, of which a hot molecule, or one with atoms that weren't kicked, is charged only its rise's share. The binding comes from the slab and the fragment calculated apart, each neutral and as it stands. Kicks are tried until one that takes it off and one that doesn't lie within 6%. That assumes that a stronger kick never does less, which can fail where the atom runs into others or can take them with it. Where that seemed likely, a weaker kick was tried too.", "limits": "This is one site and one direction, and counts only the first flight. What leaves is taken to be neutral, and the electrons stay in their lowest state that was found. Their total spin is free to change, which a real flight may be too quick for, and would then cost more. There are no vibrations, which would spread the threshold, and no spin–orbit coupling, which would lower it for a heavy open-shell atom. It isn't the ion energy at which sputtering begins, since an ion passes on only part of its energy, and that has to be turned outwards.", "check_against_measurements": "Three thresholds in r²SCAN were checked against electron-beam damage. A threshold's largest part is the energy to free an atom, which was checked by 24 elements' cohesive energies, without zero-point or spin–orbit terms. In r²SCAN those are a mean of 0.36 eV (6%) off, and the differences between elements 0.51 eV (25%), of which 94% have the right sign. The three thresholds meet the marks that were set beforehand, and those differences miss theirs, of 20%. Neither check has a surface of this sort, so it's unchecked.", "slab": "Zr₃₂H₁₆O₇₂, over 107 Å². The slab was cut from the bulk crystal, with 4 trilayers, of which the lowest is held. Water was split on it, at places that were sought with the learned potential PET-MAD and ranked in r²SCAN+rVV10. Its back has the same ending, which is held too. Its lattice is r²SCAN+rVV10's, from our DFT code. Its free atoms were relaxed in r²SCAN in VASP, to a largest force of 0.02 eV/Å.", "threshold_in_r²SCAN": {"eV": 11.7, "between_eV": [11.43, 12.06], "found": "where the spare energy vanishes, by interpolation", "the_Zr_leaves_just_above_it_as": "ZrO(OH)₂"}, "the_kicked_atoms": {"about": "In r²SCAN, before the kick. Bonds are judged by distance, up to 1.25 times the covalent radii's sum, but none is counted between a compound's cations, and only one for an H on a non-metal. Bader's charges scatter by about 0.1 e between like atoms.", "kicked_mass_Da": 91.2, "depth_of_the_Zr_under_the_highest_atom_Å": 1.7, "bonds_to_the_rest_Å": {"Zr–O": [1.97, 2.07, 2.08, 2.15, 2.17, 2.23]}, "in_the_way": "Going straight, a kicked Zr would pass 1.77 Å from O 113. They're 2.15 Å apart at rest, and their covalent radii sum to 2.41. That atom is carried off too.", "Bader_charges_e": {"the_kicked_Zr": 2.62, "mean_of_the_atoms_that_hold_it": {"O": -1.32}}, "the_slab's_gap_on_these_k_points_eV": 4.41}, "frozen_removal_energy": {"about": "The energy to take the kicked atoms far away with every atom frozen, theirs and the slab's, as single points on the r²SCAN structure. The slab and the free atoms are each neutral, and each the lowest that a few starting spins led to. The other methods start from r²SCAN's electronic states, and only rVV10 has long-range dispersion. Nothing relaxes, so it's more than a desorption energy.", "eV": {"r²SCAN": 23.62, "r²SCAN+rVV10": 23.95, "PBEsol": 24.07, "RPBE": 21.66, "HSE06": 24.13}, "the_methods": "agree that it costs energy", "spread_eV": 2.47, "spread_%_of_r²SCAN's": 10.5, "moments_in_r²SCAN_μB": {"free Zr": 4, "the slab that is left": 4.0}, "note": "That is r²SCAN's lowest state of the free atom, but the real one's has 2 unpaired electrons, by ASE's table."}, "trials_in_r²SCAN": [{"kick_eV": 10.27, "outcome": "the Zr turned back", "after_fs": 176, "steps_calculated": 119, "highest_rise_Å": 2.71, "drift_of_the_total_energy_%_of_the_kick": 3.9}, {"kick_eV": 11.43, "outcome": "ZrO(OH)₂ comes clear, but would fall back", "after_fs": 529, "steps_calculated": 355, "highest_rise_Å": 5.53, "binding_that_remains_eV": 0.12, "spare_eV": -0.23, "drift_of_the_total_energy_%_of_the_kick": 10.6}, {"kick_eV": 12.06, "outcome": "ZrO(OH)₂ leaves", "after_fs": 351, "steps_calculated": 235, "highest_rise_Å": 5.56, "binding_that_remains_eV": 0.08, "spare_eV": 0.29, "drift_of_the_total_energy_%_of_the_kick": 7.3}, {"kick_eV": 12.72, "outcome": "ZrO(OH)₂ leaves", "after_fs": 271, "steps_calculated": 184, "highest_rise_Å": 5.33, "binding_that_remains_eV": 0.22, "spare_eV": 0.64, "drift_of_the_total_energy_%_of_the_kick": 6.0}, {"kick_eV": 15.89, "outcome": "ZrO(OH)₂ leaves", "after_fs": 202, "steps_calculated": 166, "highest_rise_Å": 5.52, "kinetic_energy_along_the_normal_eV": 3.56, "binding_that_remains_eV": 0.07, "spare_eV": 3.18, "drift_of_the_total_energy_%_of_the_kick": 5.2}, {"kick_eV": 16.76, "outcome": "ZrO(OH)₂ leaves", "after_fs": 193, "steps_calculated": 175, "highest_rise_Å": 5.55, "kinetic_energy_along_the_normal_eV": 4.18, "binding_that_remains_eV": 0.02, "spare_eV": 3.86, "drift_of_the_total_energy_%_of_the_kick": 5.0}, {"kick_eV": 17.68, "outcome": "ZrO(OH)₂ leaves", "after_fs": 182, "steps_calculated": 178, "highest_rise_Å": 5.53, "kinetic_energy_along_the_normal_eV": 4.78, "binding_that_remains_eV": 0.06, "spare_eV": 4.41, "drift_of_the_total_energy_%_of_the_kick": 5.0}, {"kick_eV": 21.47, "outcome": "ZrO₂(OH) leaves", "after_fs": 188, "steps_calculated": 152, "highest_rise_Å": 6.37, "kinetic_energy_along_the_normal_eV": 4.98, "binding_that_remains_eV": 1.15, "spare_eV": 3.56, "gained_by_changes_of_spin_state_eV": 0.03, "drift_of_the_total_energy_%_of_the_kick": 2.7}, {"kick_eV": 33.36, "outcome": "ZrO₂(OH) leaves", "after_fs": 116, "steps_calculated": 96, "highest_rise_Å": 5.92, "kinetic_energy_along_the_normal_eV": 13.58, "binding_that_remains_eV": 0.79, "spare_eV": 12.53, "gained_by_changes_of_spin_state_eV": 0.01}], "the_slowest_flight_that_left": {"about": "In r²SCAN, after the kick of 12.06 eV. The rise, the kinetic energy and the pull are along the normal, for the centre of mass of the kicked atoms with any ligands that hung on them, less any that have broken away. Their moment is that within the PAW spheres, which hold only part of it.", "columns": ["fs", "rise_Å", "kinetic_energy_eV", "the_cell's_potential_energy_eV", "pull_back_eV_per_Å", "moment_μB"], "rows": [[10.3, 0.5, 9.87, 1.93, 6.84, 0.0], [22.3, 1.0, 6.86, 3.62, 4.85, 0.0], [37.3, 1.52, 4.71, 5.51, 3.57, 0.0], [55.3, 2.04, 3.25, 6.82, 1.97, 0.0], [74.8, 2.5, 2.01, 7.77, 3.61, 0.0], [104.8, 3.01, 1.24, 8.87, 1.52, 0.0], [149.7, 3.51, 0.72, 8.23, 2.06, 0.0], [202.86, 4.02, 0.65, 8.52, 1.09, 0.0], [244.86, 4.51, 0.85, 8.9, -1.07, 0.0], [291.36, 5.01, 0.47, 9.4, -3.4, 0.0], [346.86, 5.51, 0.49, 10.01, -2.37, 0.0]], "hardest_pull_eV_per_Å": 6.88, "at_a_rise_of_Å": 0.57, "as_ZrO(OH)₂_comes_clear": {"angle_from_the_normal_deg": 13, "kinetic_energy_of_its_sideways_motion_eV": 0.03, "kinetic_energy_of_its_rotation_and_vibration_eV": 0.82, "kinetic_energy_of_the_slab_eV": 1.62, "largest_move_of_an_atom_of_the_slab_Å": 3.13}}, "least_energy_of_a_particle_that_could_give_the_kick": {"about": "By the kinematics of one elastic head-on collision, from the r²SCAN threshold. They hold only for one direct hit from behind the atom, as by an electron that has crossed a thin foil, and aren't thresholds for a plasma's ions.", "an_ion_eV": {"He": 72.7, "Ne": 19.7, "Ar": 13.8, "Kr": 11.7, "Xe": 12.1}, "an_electron_keV": 360.0}, "tests_of_the_method": {"The frozen removal energy in r²SCAN on a shifted 2×2 mesh": {"eV": 23.65, "difference_eV": 0.03, "difference_%": 0.1}}, "structure": {"about": "In Å, with atoms counted from 0.", "cell": [[10.255, 0.0, 0.0], [0.0, 10.464, 0.0], [0.0, 0.0, 25.5]], "symbols": ["H", "H", "H", "H", "O", "O", "O", "O", "H", "H", "H", "H", "O", "O", "O", "O", "O", "O", "O", "O", "Zr", "Zr", "Zr", "Zr", "Zr", "Zr", "Zr", "Zr", "O", "O", "O", "O", "O", "O", "O", "O", "O", "O", "O", "O", "O", "O", "O", "O", "Zr", "Zr", "Zr", "Zr", "Zr", "Zr", "Zr", "Zr", "O", "O", "O", "O", "O", "O", "O", "O", "O", "O", "O", "O", "O", "O", "O", "O", "Zr", "Zr", "Zr", "Zr", "Zr", "Zr", "Zr", "Zr", "O", "O", "O", "O", "O", "O", "O", "O", "O", "O", "O", "O", "O", "O", "O", "O", "Zr", "Zr", "Zr", "Zr", "Zr", "Zr", "Zr", "Zr", "O", "O", "O", "O", "O", "O", "O", "O", "H", "H", "H", "H", "O", "O", "O", "O", "H", "H", "H", "H"], "positions": [[3.344, 7.197, 2.0], [8.471, 1.965, 2.001], [3.344, 1.965, 2.001], [8.47, 7.197, 2.002], [3.894, 6.554, 2.456], [3.894, 1.322, 2.456], [9.021, 6.554, 2.456], [9.021, 1.323, 2.457], [0.603, 0.282, 2.557], [5.73, 5.51, 2.561], [0.602, 5.511, 2.561], [5.73, 0.278, 2.562], [9.477, 9.136, 2.783], [4.349, 9.136, 2.783], [4.349, 3.903, 2.783], [9.478, 3.904, 2.783], [1.222, 0.825, 3.076], [1.222, 6.057, 3.077], [6.349, 6.056, 3.077], [6.349, 0.824, 3.078], [3.026, 10.246, 3.702], [3.026, 5.014, 3.702], [8.154, 10.246, 3.702], [8.153, 5.014, 3.702], [5.122, 7.667, 3.93], [10.249, 7.667, 3.93], [5.121, 2.435, 3.93], [10.249, 2.435, 3.93], [6.868, 3.492, 4.246], [6.868, 8.724, 4.246], [1.74, 8.725, 4.247], [1.74, 3.493, 4.247], [3.649, 6.476, 5.036], [3.649, 1.244, 5.036], [8.777, 6.476, 5.036], [8.777, 1.244, 5.037], [4.068, 9.157, 5.346], [4.068, 3.925, 5.346], [9.196, 9.157, 5.346], [9.196, 3.925, 5.346], [5.99, 6.868, 5.849], [0.862, 1.636, 5.848], [0.862, 6.868, 5.849], [5.989, 1.636, 5.849], [2.496, 8.031, 6.249], [2.496, 2.798, 6.249], [7.624, 8.03, 6.249], [7.624, 2.798, 6.25], [4.76, 5.456, 6.685], [4.76, 0.224, 6.684], [9.887, 5.456, 6.685], [9.887, 0.224, 6.685], [6.44, 9.511, 7.01], [6.44, 4.279, 7.01], [1.312, 9.511, 7.01], [1.312, 4.279, 7.01], [3.188, 1.335, 7.637], [3.188, 6.567, 7.637], [8.316, 6.567, 7.638], [8.316, 1.335, 7.638], [3.659, 9.109, 7.945], [3.659, 3.877, 7.945], [8.787, 3.877, 7.945], [8.787, 9.109, 7.945], [0.406, 6.166, 8.579], [0.406, 0.934, 8.579], [5.533, 6.166, 8.579], [5.533, 0.934, 8.579], [2.091, 10.225, 8.898], [2.091, 4.993, 8.898], [7.219, 10.225, 8.898], [7.219, 4.993, 8.898], [4.347, 7.654, 9.335], [4.347, 2.422, 9.335], [9.475, 7.654, 9.336], [9.475, 2.422, 9.336], [5.999, 8.796, 9.722], [0.871, 3.564, 9.723], [5.999, 3.564, 9.722], [0.871, 8.796, 9.723], [2.77, 6.527, 10.247], [2.77, 1.295, 10.247], [7.898, 6.527, 10.247], [7.898, 1.295, 10.247], [3.211, 9.212, 10.536], [3.211, 3.98, 10.536], [8.338, 9.212, 10.536], [8.338, 3.98, 10.536], [10.206, 6.993, 11.356], [10.206, 1.76, 11.355], [5.078, 1.761, 11.356], [5.078, 6.993, 11.356], [1.717, 8.015, 11.649], [1.717, 2.783, 11.649], [6.845, 8.015, 11.649], [6.845, 2.783, 11.649], [3.81, 5.444, 11.893], [3.81, 0.212, 11.893], [8.937, 5.444, 11.893], [8.938, 0.212, 11.893], [5.644, 9.666, 12.475], [5.643, 4.434, 12.475], [0.516, 4.434, 12.476], [0.516, 9.666, 12.475], [2.462, 6.54, 12.818], [7.59, 1.308, 12.818], [7.59, 6.54, 12.818], [2.462, 1.308, 12.818], [6.27, 10.254, 12.948], [1.142, 5.02, 12.948], [6.27, 5.022, 12.947], [1.142, 10.253, 12.948], [2.969, 9.116, 13.117], [2.969, 3.884, 13.116], [8.096, 9.116, 13.116], [8.096, 3.884, 13.116], [3.497, 3.236, 13.594], [8.625, 8.468, 13.594], [3.498, 8.468, 13.594], [8.625, 3.235, 13.594]], "held_atoms": [0, 1, 2, 3, 4, 5, 6, 7, 8, 9, 10, 11, 12, 13, 14, 15, 16, 17, 18, 19, 20, 21, 22, 23, 24, 25, 26, 27, 28, 29, 30, 31, 32, 33, 34, 35], "kicked_atoms": [96], "direction_of_the_kick": [0, 0, 1], "moves_of_over_0.2_Å_by_the_end_of_the_trial_at_12.06_eV": {"O 65": [0.17, 0.08, -0.08], "O 77": [0.04, 0.14, 0.18], "O 88": [0.2, -0.33, -0.16], "O 89": [0.08, -0.01, -0.2], "O 91": [0.02, 0.32, 0.09], "Zr 92": [-0.03, -0.03, -0.31], "Zr 96": [0.4, -0.84, 5.56], "Zr 99": [0.04, 0.15, -0.16], "O 101": [-1.39, 1.21, 3.32], "O 102": [-0.01, -0.37, 0.27], "O 104": [0.38, -3.16, 4.7], "O 105": [0.4, 0.37, -0.03], "O 106": [0.42, 0.15, 0.06], "H 108": [0.03, -0.07, 0.24], "H 109": [-0.62, -1.22, 0.73], "H 110": [-2.7, 1.18, 2.47], "H 111": [-0.22, -0.3, 0.2], "O 112": [-0.07, -0.39, -0.13], "O 113": [0.55, 1.86, 5.93], "O 114": [-0.02, 0.29, 0.0], "O 115": [-1.31, 0.52, -0.4], "H 116": [-0.71, 1.92, 5.71], "H 117": [0.05, 0.31, -0.06], "H 118": [0.25, -0.23, -0.66], "H 119": [-2.32, 1.99, -0.71]}}, "run_times": ["r²SCAN relaxation in VASP (120 atoms): 898 s on 32 vCPUs (AMD EPYC).", "single point in VASP (r²SCAN), 12 runs (114 to 120 atoms): 153 to 1,760 s each on 32 vCPUs (AMD EPYC, Intel Xeon).", "single points of a free atom or molecule in VASP, in several spin states (r²SCAN), 9 runs (1 to 6 atoms): 128 to 1,186 s each on 16 vCPUs (AMD EPYC, Intel Xeon).", "a leg of a r²SCAN trajectory in VASP, 27 runs (120 atoms): 513 to 6,407 s each on 32 vCPUs (AMD EPYC, Intel Xeon).", "single points in VASP (r²SCAN, r²SCAN+rVV10, PBEsol, RPBE), 2 runs (119 to 120 atoms): 236 to 784 s each on 32 vCPUs (AMD EPYC).", "single points of a free atom or molecule in VASP, in several spin states (r²SCAN, r²SCAN+rVV10, PBEsol, RPBE) (1 atoms): 1,006 s on 16 vCPUs (AMD EPYC).", "r²SCAN single point in VASP, with Bader's charges by critic2 (120 atoms): 169 s on 32 vCPUs (Intel Xeon).", "single points in VASP (r²SCAN, HSE06), 2 runs (119 to 120 atoms): 1,182 to 3,092 s each on 32 vCPUs (AMD EPYC).", "single points of a free atom or molecule in VASP, in several spin states (r²SCAN, HSE06) (1 atoms): 779 s on 16 vCPUs (Intel Xeon)."]}